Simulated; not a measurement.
{"formula": "HfPdPtAu", "space_group": "I-4m2", "property": "plasma frequency and Fermi velocity", "method": {"name": "r²SCAN", "program": "The DFT code and BoltzTraP2 26.3.1", "known_error": "In our tests on 28 metals, its plasma frequencies missed the measured ones by 13% in the median and were mostly too high, most of all in the magnets Fe and FeSn, at 1.7 and 2.6 times the measured."}, "notes": ["BoltzTraP2 interpolated the bands from 278 irreducible k-points. The sums over the Fermi surface are at 300 K, without spin–orbit coupling. The plasma frequency is Drude's, unscreened. All electrons are taken to have one mean free path λ, which isn't calculated. Correlations that make electrons heavier are left out."], "structure": {"cell": {"a": 4.06, "c": 8.043}, "sites": [["Hf", "2a", 0, 0, 0], ["Pd", "2c", 0, 0.5, 0.25], ["Pt", "2d", 0, 0.5, 0.75], ["Au", "2b", 0, 0, 0.5]], "relaxed_in": "r²SCAN", "starting_structure": "a calculated one from the Alexandria database"}, "values": {"plasma_frequency_eV": 4.76, "rms_fermi_velocity_1e5_m_per_s": 7.19, "resistivity_times_mean_free_path_1e-16_ohm_m2": 16.1, "lowest_plasma_frequency_eV": 4.36, "highest_plasma_frequency_eV": 5.49, "resistivity_times_mean_free_path_along_best_axis_1e-16_ohm_m2": 12.2, "resistivity_times_mean_free_path_along_worst_axis_1e-16_ohm_m2": 19.1}, "ground_state": {"method": "r²SCAN", "program": "dft", "energy_above_hull_meV_per_atom": 10, "magnetic_order": "none"}, "notes_on_the_results": {"notes": ["The plasma frequency is 4.36 eV in the ab plane and 5.49 along c, with a root mean square of 4.76. On their own k-mesh, these sums have 0.28 states per eV and atom at the Fermi level.", "The resistivity times λ is 19.1 × 10⁻¹⁶ Ω m² in the ab plane and 12.2 along c, with a harmonic mean of 16.1."]}, "run_times": {"this_property": ["r²SCAN single point with band energies, 3 runs (4 atoms, 800 k-points): from 12 s (bands at 105 k-points) to 21 s (bands at 320 k-points) on 4 vCPUs (AMD EPYC), summing to 53 s.", "BoltzTraP2, band interpolation and Boltzmann transport, 2 runs (4 atoms, 3 bands): 6 s (105 irreducible k-points) and 6 s (278 irreducible k-points) on 4 vCPUs (AMD EPYC).", "Together these used 4.3 vCPU-minutes."]}}